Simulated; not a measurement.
{"fragment": "TiCp", "formula": "TiC5H5", "abbreviations": {"Cp": "cyclopentadienyl, C5H5"}, "face": "TiN(100)", "about": "Part of a network of reactions for the thermal atomic layer deposition of TiN on itself. The slab was cut from the crystal at rev-vdW-DF2's lattice (a = 4.230 Å), and is 6.4 Å thick, with its lowest 50% of atoms held and N and Ti outermost. In rev-vdW-DF2 it had the lowest surface energy of 6 endings with the film's own formula, of 6 low-index faces that aren't polar, each in its smallest cell. In rev-vdW-DF2's tests of this slab with Cl, CO and an adatom, a finer k-mesh than the energies' moved an energy of adsorption by up to 0.03 eV (1.4%), a wider cell (where the site was the same) by 0.010 eV (0.5%), and more held layers by 0.12 eV (6.2%), where the percentages are of those energies' mean size. Its low work function can bring the program's warning of density in the vacuum, but 7.5 Å more vacuum moved the energies of NH₃, NH₂ and Br by under 0.001 eV (0.1% of their binding). Vibrations are taken on a rigid slab, so by the reduced mass the stretch of a bond to one of its N, other than H's, can be a quarter or more too low.", "method": "Plane-wave PAW DFT. rev-vdW-DF2 made the structures and vibrations, from starts that learned potentials proposed, and r²SCAN+rVV10, optB88-vdW and RPBE are single points on those structures. optB88-vdW is close kin to rev-vdW-DF2, so their agreement shows little, and RPBE has no dispersion, so it binds large fragments too weakly. A star marks what is adsorbed. Each fragment is alone in its cell on a clean face, where a film that grows is crowded and rough. Energies are electronic, with no zero-point energy unless they say so. The slab is Ti48N48, with its lowest 48 atoms held, in a cell of 1.07 nm² by 25 Å, with a dipole correction. Its k-mesh is 2×2 shifted for structures and 3×3 for energies, which are extrapolated from a Gaussian smearing of 0.2 eV. Each energy had a search for lower electronic states. rev-vdW-DF2's also tested for a magnet, and the other methods have spin only where it found one. Free molecules and solids were relaxed in rev-vdW-DF2 too, in cells and meshes of their own, and each method has one cutoff for them and the slab. Atoms count as bonded within 1.22 times the sum of their covalent radii plus 0.1 Å, and hollows of different stacking aren't told apart. Wavenumbers are with the slab held still, so by the reduced mass the stretch of a bond to one of its atoms is too low, by up to about half where that atom is much the lighter.", "search": "The learned potential PET-MAD relaxed 112 starts, which were made by docking it at random sites. It then tried 96 changes to the lowest. Another learned potential relaxed 144 more starts. DFT relaxed 5 of the proposed structures.", "known_errors": ["Against 9 binding energies of H, O and small molecules on Ru, Rh and Ir, derived from measurements, the mean absolute error was 0.33 eV (29% of the mean size) in rev-vdW-DF2, 0.49 (43%) in r²SCAN+rVV10, 0.33 (29%) in optB88-vdW and 0.29 (25%) in RPBE. In rev-vdW-DF2, all of them were too strong. RPBE's error is mostly that of NH₃ and two alkanes, which it binds too weakly or not at all. In rev-vdW-DF2, 7 differences between them of over 0.2 eV (0.61 on average) were 25% off, and 100% had the right sign. So rev-vdW-DF2 missed our pass mark (0.2 eV and 25%, with differences under 50% off and 85% right in sign). Trends between faces are barely tested. No measured case had a halogen, a precursor or a large ligand, or was on Mo or a compound.", "In all 26 whole reactions that were checked against tabulated enthalpies (of metal halides, carbonyls and RuO₄), all four methods put the way from the gaseous precursor to the film too far uphill, by a mean 1.6 to 1.9 eV a molecule (47% to 57% of the mean size). Their spread doesn't show this error, and how it's shared among the steps is unknown.", "A random 75 early fragments were searched again, about three times as hard and from another seed. In rev-vdW-DF2 that found a state over 0.1 eV lower (3% of a mean formation energy) in 6 of them, by at most 0.8 eV. The larger ones among them had had about 50 to 65 starts on PET-MAD, where later ones have 112."], "formation_energy_eV": {"reaction": "Ti(solid) + 5 CH4(g) → Ti(Cp)* + 7.5 H2(g)", "rev-vdW-DF2": 5.22, "r²SCAN+rVV10": 5.63, "optB88-vdW": 5.07, "RPBE": 6.37, "range": "1.30 eV, 23% of their mean size (0.56 eV without RPBE)", "signs": "agree"}, "in_rev-vdW-DF2": {"bonded": "Ti to 1 N and 4 Ti", "bonds_to_the_slab_Å": {"Ti1–N(s)": [1.92], "Ti1–Ti(s)": [2.98, 2.98, 2.98, 2.99]}, "own_bonds_Å": {"Ti1–C2": 2.4, "Ti1–C4": 2.39, "C2–C4": 1.42, "Ti1–C6": 2.36, "C4–C6": 1.42, "Ti1–C8": 2.35, "C6–C8": 1.43, "Ti1–C10": 2.38, "C2–C10": 1.42, "C8–C10": 1.42}, "bader_charge_e": 0.44, "bader_charges_e": {"Ti1": 1.06, "C2": -0.15, "C4": -0.15, "C6": -0.17, "C8": -0.17, "C10": -0.16}, "work_function_eV": {"clean": 3.17, "with_it": 3.54}, "d_band_centre_of_the_bonded_atoms_when_clean_eV": 0.79, "moment_of_the_cell_μB": 1.67, "largest_move_of_a_slab_atom_Å": 0.09, "wavenumbers_cm-1": "37 43 48 118 120 168 309 313 402 597 597 756 762 769 822 828 849 864 1000 1001 1047 1051 1115 1245 1345 1356 1420 1420 3122 3124 3138 3138 3149", "poses_and_their_eV_above_it_on_the_structures_mesh": [["Ti to 1 N and 4 Ti", 0.0], ["Ti to 2 N and 2 Ti", 0.09]], "structure_Å": "Ti1 0.00 0.00 1.91; C2 1.00 -0.62 4.01; H3 1.93 -1.17 4.04; C4 0.86 0.79 4.00; H5 1.68 1.51 4.02; C6 -0.52 1.11 3.93; H7 -0.95 2.10 3.91; C8 -1.25 -0.12 3.90; H9 -2.33 -0.23 3.87; C10 -0.30 -1.19 3.95; H11 -0.53 -2.25 3.94; Ti(s) -0.42 2.15 -0.11; Ti(s) 2.16 0.43 -0.11; Ti(s) -2.14 -0.43 -0.11; Ti(s) 0.44 -2.15 -0.11; N(s) 0.01 0.00 -0.01"}, "run_times": ["a search for a fragment's poses with the learned potential PET-MAD (107 atoms): 450 s on 16 vCPUs (AMD EPYC).", "relaxations with a learned potential, and not DFT (107 atoms): 19 s on one shared H100.", "rev-vdW-DF2 relaxation of a slab, 6 runs (96 to 107 atoms): 72 to 1,798 s each on 16 vCPUs (AMD EPYC, Intel Xeon).", "rev-vdW-DF2 single point on a slab, with a search for lower electronic states, 3 runs (96 to 107 atoms): 53 to 391 s each on 16 vCPUs (AMD EPYC, Intel Xeon).", "r²SCAN+rVV10 single point on a slab, with a search for lower electronic states (96 atoms): 141 s on 16 vCPUs (AMD EPYC).", "optB88-vdW single point on a slab, with a search for lower electronic states (96 atoms): 53 s on 16 vCPUs (AMD EPYC).", "RPBE single point on a slab, with a search for lower electronic states (96 atoms): 125 s on 16 vCPUs (Intel Xeon).", "rev-vdW-DF2 single point on a slab, with a search for lower electronic states (107 atoms): 224 s on 32 vCPUs (AMD EPYC).", "rev-vdW-DF2 force constants of an adsorbate by finite differences in the DFT code, 2 runs (107 atoms): 1,175 to 3,462 s each on 16 vCPUs (AMD EPYC, Intel Xeon).", "r²SCAN+rVV10 single point on a slab, with a search for lower electronic states (107 atoms): 280 s on 32 vCPUs (AMD EPYC).", "optB88-vdW single point on a slab, with a search for lower electronic states (107 atoms): 265 s on 32 vCPUs (AMD EPYC).", "RPBE single point on a slab, with a search for lower electronic states (107 atoms): 148 s on 32 vCPUs (AMD EPYC)."]}